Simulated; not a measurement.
{"formula": "LaIn2Bi3", "space_group": "Cmmm", "property": "relaxed structure and formation energy", "method": {"name": "r²SCAN+rVV10", "program": "dft"}, "notes": ["A learned potential took the relaxation's first steps, and DFT finished it. No distortion of lower symmetry was looked for, except any that an order of spins or orbitals brings, so the crystal may be unstable against one.", "The values with spin–orbit coupling rest on a further run, with no atom moved. All the others leave it out.", "The hull is built from a list of measured and predicted phases of these elements, in the same method. Most of those were relaxed by a learned potential and then loosely by DFT, which in a few left the potential's cell as it was.", "Without spin–orbit coupling, which lowers free atoms of Tl, Pb, Bi and Po, the cohesive energy is too high.", "The states at the Fermi level are averaged over about 0.1 eV.", "A label such as In1 counts that element's sites, in the structure's order.", "The formation energy is relative to double hcp La, fcc In and rhombohedral Bi.", "Our list of phases has no other structure of this formula, so none was compared."], "structure": {"cell": {"a": 4.874, "b": 15.152, "c": 9.851}, "sites": [["La", "4i", 0, 0.3522, 0], ["In", "2a", 0, 0, 0], ["In", "2d", 0, 0, 0.5], ["In", "4j", 0, 0.3303, 0.5], ["Bi", "4l", 0, 0.5, 0.2597], ["Bi", "8n", 0, 0.1677, 0.2448]], "relaxed_in": "r²SCAN+rVV10", "before_relaxation": {"source": "a calculated one from the Alexandria database", "space_group": "Cmmm", "cell": {"a": 4.906, "b": 15.261, "c": 10.032}, "sites": [["La", "4i", 0, 0.3514, 0], ["In", "2a", 0, 0, 0], ["In", "2d", 0, 0, 0.5], ["In", "4j", 0, 0.3311, 0.5], ["Bi", "4l", 0, 0.5, 0.2573], ["Bi", "8n", 0, 0.1681, 0.2434]]}}, "values": {"formation_energy_eV_per_atom": -0.331, "energy_above_hull_meV_per_atom": 130, "cohesive_energy_eV_per_atom": 3.19, "band_gap_eV": 0.0, "states_at_fermi_level_per_eV_per_atom": 0.38, "unenhanced_sommerfeld_coefficient_mJ_per_K2_per_mol_of_atoms": 0.89, "density_g_per_cm3": 9.09, "volume_Å3_per_atom": 30.31, "magnetic_order": "none", "formation_energy_with_spin_orbit_eV_per_atom": -0.336, "band_gap_with_spin_orbit_eV": 0.0, "states_at_fermi_level_with_spin_orbit_per_eV_per_atom": 0.42, "dimensions_of_bonding": 3, "is_polar": false, "nearest_neighbours_Å": {"La–In": 3.31, "In–Bi": 3.4, "La–Bi": 3.4, "In–In": 3.44}, "neighbours": {"La": "2 In at 3.31 Å, 8 Bi (2 at 3.40, 4 at 3.44 and 2 at 3.69 Å) and 2 La at 3.94 Å", "In1": "4 La at 3.31 Å and 8 Bi (4 at 3.50 and 4 at 3.53 Å) [cuboctahedron]", "In2": "8 Bi (4 at 3.40 and 4 at 3.57 Å) and 4 In at 3.54 Å [cuboctahedron]", "In3": "4 In (2 at 3.44 and 2 at 3.54 Å) and 8 Bi (2 at 3.49, 4 at 3.50 and 2 at 3.52 Å) [cuboctahedron]", "Bi1": "6 In (2 at 3.40, 2 at 3.49 and 2 at 3.53 Å), 2 La at 3.40 Å and 4 Bi at 3.52 Å [cuboctahedron]", "Bi2": "3 La (2 at 3.44 and 1 at 3.69 Å), 4 Bi (2 at 3.49 and 2 at 3.52 Å) and 5 In (3 at 3.50, 1 at 3.52 and 1 at 3.57 Å) [cuboctahedron]"}, "lowest_mixture_of_other_formulas": [{"formula": "InBi", "space_group": "F-43m", "share_of_atoms": 0.667, "formation_energy_eV_per_atom": -0.04, "structure_is_from": "the Materials Project"}, {"formula": "LaBi", "space_group": "Fm-3m", "share_of_atoms": 0.333, "formation_energy_eV_per_atom": -1.305, "structure_is_from": "the Materials Project"}], "energy_above_that_mixture_meV_per_atom": 130}, "notes_on_the_results": {"notes": ["The InBi in the mixture lies 13 meV per atom below a measured form, which is in space group P4/nmm (COD 9008957).", "No lower state came from starting with parallel or opposed spins."], "on_the_method": {"known_error": "On compounds with a large volume per atom in our tests, it missed measured formation enthalpies by 0.06 eV per atom and volumes by 1.7% on average. Its competing phases and elements may have used any of our builds. Put on one zero, their energies agreed within 0.13 meV per atom in nine of ten, but about one magnetic run in fifty ended in another state."}}, "run_times": {"relaxation_and_ground_state": ["The learned potential PET-MAD, first guess at the structure, which DFT may not use (12 atoms): 10 s on 4 vCPUs (AMD EPYC).", "r²SCAN+rVV10 single point, 2 runs (12 atoms): 21 s (96 k-points, light settings) and 28 s (45 k-points, spin-polarised) on 4 vCPUs (Intel Xeon).", "r²SCAN+rVV10 single point, 7 runs (spin-polarised, light settings): from 14 s (24 atoms, 48 k-points) to 28 s (12 atoms, 96 k-points) on 16 vCPUs, summing to 2.2 min.", "r²SCAN+rVV10 relaxation, 2 runs (12 atoms): 16 s (120 k-points, 7 steps) and 18 s (240 k-points, 4 steps) on 16 vCPUs (AMD EPYC).", "r²SCAN+rVV10 single point with band energies (12 atoms, 120 k-points, bands at 140 k-points): 17 s on 16 vCPUs (AMD EPYC).", "r²SCAN+rVV10 single point with density of states (12 atoms, 48 k-points, 384-point k-mesh for the density of states): 8 s on 16 vCPUs (AMD EPYC).", "r²SCAN+rVV10+SOC single point with density of states (12 atoms, 48 k-points, 384-point k-mesh for the density of states): 32 s on 16 vCPUs (AMD EPYC).", "Together these used 64 vCPU-minutes."]}}